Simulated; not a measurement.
{"formula": "Ba2PdZn3Ga4", "space_group": "P-4m2", "property": "optical response and colour of a metal", "method": {"name": "r²SCAN", "program": "dft", "known_error": "In our tests on 21 metals, its reflectance near 633 nm missed the measured one by 4 percentage points in the median, but by 19 to 28 in copper, TiN and AuAl₂, and in an earlier test by 38 in VN."}, "notes": ["The spectrum is that of independent particles, without local fields or spin–orbit coupling. The free electrons' damping isn't calculated, but taken as 0.1 eV. The transitions between bands are smeared by 0.1 eV, and their lifetimes, which would smooth peaks and dips, are left out.", "A reflectance is a flat surface's at normal incidence, and the colour is that of its mirror reflection in daylight. They and ε are means over polarisations. The film is free-standing and has that mean ε, and the sunlight is AM1.5G. The sphere is far smaller than the wavelength, and a value for a range is a mean over photon energy.", "The lowest plasmon is taken as the first energy at which ε₁ rises through zero with an ε₂ under 2, or under 5 if that zero is sharp. The strongest peak of energy loss can lie far higher. Over 8 eV ε₁ often grazes zero, so the plasmon can be many eV wide, and another zero could have counted. Its energy hasn't been tested against measurement."], "structure": {"cell": {"a": 4.525, "c": 10.672}, "sites": [["Ba", "2g", 0, 0.5, 0.2468], ["Pd", "1a", 0, 0, 0], ["Zn", "1b", 0.5, 0.5, 0], ["Zn", "2g", 0, 0.5, 0.6296], ["Ga", "1c", 0.5, 0.5, 0.5], ["Ga", "1d", 0, 0, 0.5], ["Ga", "2g", 0, 0.5, 0.8867]], "relaxed_in": "r²SCAN", "starting_structure": "a calculated one from the Alexandria database"}, "values": {"unscreened_plasma_energy_of_free_electrons_eV": 4.52, "least_unscreened_plasma_energy_over_polarisations_eV": 3.14, "polarisation_of_plasmon_and_onset": "across c", "lowest_plasmon_eV": 10.98, "interband_onset_eV": null, "reflectance_percent": {"450 nm": 52, "550 nm": 57, "633 nm": 62, "650 nm": 63}, "permittivity_at_633_nm": {"ε1": -8.6, "ε2": 16}, "interband_ε2": {"0.5 eV": 68, "0.75 eV": 38, "1 eV": 28, "1.25 eV": 31, "1.5 eV": 27, "2 eV": 15, "3 eV": 9.7, "5 eV": 5.7}, "plasmonic_quality_−ε1/ε2_at_633_nm": 0.53, "colour_CIELAB": {"L*": 81, "a*": 1, "b*": 5, "C*": 5}, "sunlight_absorbed_by_an_opaque_piece_percent": 37, "daylight_through_a_10_nm_film_percent": 29, "width_of_hyperbolic_range_eV": 0.0, "absorption_of_a_small_sphere_in_water_um2_per_um3": {"400 to 700 nm": 20, "700 to 1350 nm": 5.1}, "mean_interband_ε2_from_800_to_2500_nm": 36}, "ground_state": {"method": "r²SCAN", "program": "dft", "energy_above_hull_meV_per_atom": 53, "magnetic_order": "none"}, "notes_on_the_results": {"notes": ["The free electrons' plasma energy is 4.52 eV (5.1 across c and 3.1 along c). The plasmon is given for light polarised across c, where the crystal conducts best. With the transitions between bands, the lowest plasmon lies at 10.98 eV, where that polarisation's ε₁ rises through zero and ε₂, with the free electrons' part, is 0.75.", "For light polarised across c, the ε₂ of the transitions between bands is already over 1 at 0.3 eV, the lowest energy that is looked at, so no onset is given. A clear window, in which it stays under 1 just above the plasmon, is looked for only where the plasmon lies under 5 eV.", "At 633 nm, depending on the polarisation, it reflects 65% across c and 57% along c, a contrast of 8 points.", "The absorption of a small sphere of it in water has no strong, clear peak between 0.5 and 5 eV, but rises to 96 μm² per μm³ by 5 eV. The sphere's plasmon needs ε₁ near −3.5 and a small ε₂.", "From 2.62 eV to 3.58 eV, ε₁ is negative for one polarisation and positive for another. But to count as hyperbolic it has to be larger in size than ε₂ in both, and no such range is 0.05 eV wide. Within that stretch it comes nearest at 3.28 eV, where ε is −4.7 + 9.5i across c and 2.6 + 11i along c."]}, "run_times": {"this_property": ["r²SCAN single point with independent-particle optics (10 atoms, 256 k-points, 128-point k-mesh for the optics, 142 bands, k·p interpolation between the k-points): 2.1 min on 4 vCPUs (AMD EPYC)."]}}